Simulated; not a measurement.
{"material": "amorphous Hf₅₄Y₃₀Al₁₆ oxynitride with 40% N", "family": "amorphous high-κ oxides", "design": {"base": "Hf", "second": "Y", "second_percent": 30, "third": "Al", "third_percent": 16, "fourth": null, "fourth_percent": 0, "nitrogen": 40}, "nominal_atomic_percent": {"Al": 6.46, "Hf": 21.82, "N": 23.84, "O": 35.76, "Y": 12.12}, "method": "One cell of this glass, which learned potentials quenched from the melt and DFT then relaxed. One cell's values scatter about the glass's. Springs kept the hot anions from pairing. So fast a quench leaves more disorder than a real glass has, and the composition may really crystallise or unmix. VASP then calculated the cells in r²SCAN+rVV10 at one k-point, without spin. A cell counts as relaxed if no force is over 0.15 eV/Å. A learned potential proposes how the ions follow a strain or a field, and directions in which it slides are pinned. That can leave one cell's modulus a fifth too high. The moduli are Voigt's averages, an upper bound. Neighbours are counted within 1.32 times the cation's usual distance to its three nearest anions, and their means are over the cations. The mean bond length averages each kind of bond's median. The formation energy is from the elements' crystals and molecules, whose runs had their own cutoff and k-meshes, with no correction. The electrons' responses are plain r²SCAN's. The spectrum is of independent electrons on a finer mesh, with the empty bands raised by HSE06's shift. Tauc's line is fitted where α is 30,000 to 200,000 per cm, and no gap is given where it ends well below the cells' lowest transitions. The index is at 633 nm, from ε∞ in a finite field, with that spectrum's dispersion.", "check_against_measurements": {"summary": "Against measurements on dense films and bulk glasses of oxides and oxynitrides, this method's mean error, and its root-mean-square error in a change, were: density 1% low and 5% (45 cases); Young's modulus 18% low and 21% (29 cases); index 1% high and 3% (34 cases); dielectric constant κ 3% low and 37% (76 cases); Tauc gap 13% low and 23% (31 cases, and 1 with no value). Over amorphous materials of all sorts, they were 1% high and 2% for 50 bond lengths, and 1% high and 13% for 53 coordination numbers. No formation energy or thermal conductivity was compared.", "properties": {"density": {"bar": "met", "least_change_taken_as_resolved": "12%"}, "Young's modulus": {"bar": "missed, with an error in a change of 21% (23% among films), against a bar of 11% and 64% for predicting no change", "least_change_taken_as_resolved": "26%"}, "refractive index": {"bar": "missed, with an error in a change of 4.1% among films, against a bar of 3.5% and 19% for predicting no change", "least_change_taken_as_resolved": "7%"}, "dielectric constant κ": {"bar": "missed, with an error in a change of 37% (45% among films), against a bar of 15% and 90% for predicting no change", "least_change_taken_as_resolved": "57%"}, "Tauc gap": {"bar": "missed, with an error in a change of 23%, against a bar of 9% and 39% for predicting no change", "least_change_taken_as_resolved": "26%"}, "mean bond length": {"bar": "missed, with an error in a change of 2.7% among films, against a bar of 2% and 22% for predicting no change", "least_change_taken_as_resolved": "4%"}, "mean coordination number": {"bar": "missed, with an error in a change of 13% (15% among films), against a bar of 10% and 69% for predicting no change", "least_change_taken_as_resolved": "17%"}}}, "atoms_in_the_cell": {"Al": 6, "Hf": 22, "N": 24, "O": 35, "Y": 12}, "density_g_per_cm3": 7.655, "youngs_modulus_gpa": 149.8, "mean_coordination": 5.5, "mean_bond_length_angstrom": 2.165, "formation_energy_ev_per_atom": -2.837, "bulk_modulus_gpa": 129.573, "shear_modulus_gpa": 57.293, "failures": [], "structure_from_the_learned_potential": {"cubic_cell_side_angstrom": 10.957, "positions_angstrom": {"Al": [[2.545, 3.255, 1.228], [1.944, 7.164, 7.129], [5.326, 10.752, 10.271], [0.413, 9.158, 2.043], [8.637, 2.1, 4.753], [5.978, 5.887, 8.227]], "Hf": [[4.679, 1.22, 6.029], [1.617, 0.202, 0.199], [8.107, 2.08, 10.258], [0.589, 3.519, 9.862], [9.068, 9.857, 10.662], [8.744, 5.107, 9.554], [9.106, 7.73, 7.277], [7.515, 10.589, 7.661], [0.79, 2.855, 3.839], [3.274, 7.251, 4.223], [2.545, 10.554, 8.301], [9.945, 3.845, 6.784], [4.458, 3.578, 3.822], [8.31, 9.531, 4.75], [5.966, 8.069, 1.926], [6.404, 7.941, 9.995], [3.66, 5.697, 9.803], [3.299, 8.672, 0.591], [4.929, 8.659, 7.26], [0.386, 9.55, 5.571], [0.911, 5.904, 1.547], [9.718, 0.454, 2.604]], "N": [[5.112, 4.415, 8.968], [6.936, 8.749, 3.493], [9.379, 9.941, 6.561], [7.846, 4.05, 0.173], [7.78, 8.438, 0.575], [1.015, 3.893, 2.035], [2.712, 2.571, 4.435], [10.627, 10.486, 0.917], [4.758, 7.187, 8.699], [8.694, 0.333, 9.215], [0.264, 7.815, 6.657], [5.218, 9.603, 0.759], [8.091, 0.488, 3.994], [10.621, 5.302, 10.583], [6.132, 9.698, 8.935], [10.123, 9.302, 3.534], [0.559, 3.206, 7.9], [7.553, 6.667, 8.923], [2.132, 9.727, 1.752], [2.57, 3.747, 10.39], [8.566, 3.305, 8.528], [6.543, 1.162, 6.786], [0.361, 4.221, 5.272], [3.559, 0.192, 10.038]], "O": [[3.323, 1.896, 7.527], [1.059, 0.802, 9.332], [1.526, 6.759, 3.226], [2.377, 6.147, 5.775], [5.234, 6.611, 0.288], [6.431, 5.574, 6.607], [4.761, 0.571, 4.087], [4.911, 3.268, 5.789], [2.159, 9.109, 4.582], [8.204, 0.73, 1.117], [9.617, 2.487, 3.224], [4.59, 5.56, 4.036], [2.034, 6.09, 8.548], [4.17, 10.497, 6.991], [4.762, 7.866, 5.439], [2.814, 8.608, 7.575], [8.163, 3.653, 5.439], [1.829, 9.213, 10.008], [8.822, 7.241, 5.18], [6.083, 1.449, 10.387], [7.014, 6.211, 2.531], [1.197, 10.888, 6.764], [4.015, 7.814, 2.423], [6.13, 2.868, 2.861], [10.188, 2.415, 10.915], [0.554, 0.754, 3.645], [2.375, 6.752, 0.27], [9.717, 5.757, 7.57], [10.066, 5.735, 2.7], [3.999, 3.994, 1.81], [2.447, 1.505, 1.503], [9.891, 1.871, 5.963], [10.859, 7.745, 1.084], [7.078, 8.749, 6.568], [9.721, 8.551, 9.189]], "Y": [[4.156, 2.41, 9.467], [9.578, 3.885, 1.558], [6.731, 3.41, 7.052], [0.545, 7.393, 9.76], [6.06, 4.685, 1.29], [10.467, 0.915, 7.803], [6.38, 0.662, 2.542], [2.33, 3.777, 6.529], [0.005, 6.293, 4.796], [2.685, 0.163, 3.456], [6.563, 6.648, 4.805], [8.887, 7.511, 2.327]]}}, "structure_relaxed_by_dft": {"cubic_cell_side_angstrom": 10.95, "positions_angstrom": {"Al": [[2.513, 3.262, 1.253], [1.946, 7.179, 7.117], [5.383, 10.738, 10.318], [0.397, 9.109, 2.032], [8.642, 2.092, 4.737], [5.92, 5.829, 8.2]], "Hf": [[4.675, 1.194, 6.034], [1.465, 0.221, 0.18], [8.119, 2.073, 10.272], [0.596, 3.465, 9.849], [8.977, 9.862, 10.667], [8.766, 5.086, 9.53], [9.085, 7.707, 7.254], [7.529, 10.568, 7.678], [0.759, 2.848, 3.878], [3.287, 7.297, 4.189], [2.556, 10.541, 8.295], [9.952, 3.882, 6.759], [4.46, 3.573, 3.818], [8.3, 9.529, 4.745], [5.936, 8.085, 1.935], [6.454, 7.839, 9.992], [3.622, 5.725, 9.81], [3.319, 8.854, 0.504], [4.953, 8.635, 7.268], [0.379, 9.56, 5.575], [0.956, 5.915, 1.509], [9.708, 0.445, 2.591]], "N": [[5.067, 4.363, 8.967], [6.92, 8.7, 3.533], [9.373, 9.94, 6.554], [7.858, 4.039, 0.165], [7.747, 8.385, 0.589], [1.015, 3.909, 2.088], [2.701, 2.56, 4.429], [10.566, 10.422, 0.909], [4.752, 7.158, 8.693], [8.731, 0.354, 9.186], [0.262, 7.827, 6.666], [5.257, 9.782, 0.95], [8.091, 0.481, 3.98], [10.628, 5.269, 10.594], [6.193, 9.647, 9.001], [10.096, 9.287, 3.523], [0.591, 3.248, 7.872], [7.526, 6.587, 8.856], [2.085, 9.735, 1.712], [2.541, 3.805, 10.414], [8.616, 3.275, 8.517], [6.565, 1.131, 6.757], [0.396, 4.268, 5.281], [3.57, 10.935, 10.096]], "O": [[3.341, 1.866, 7.556], [1.14, 0.984, 9.316], [1.547, 6.812, 3.183], [2.384, 6.189, 5.746], [5.254, 6.61, 0.304], [6.376, 5.518, 6.584], [4.75, 0.545, 4.104], [4.904, 3.233, 5.791], [2.152, 9.133, 4.572], [8.168, 0.626, 1.065], [9.597, 2.479, 3.205], [4.569, 5.566, 4.003], [2.032, 6.103, 8.532], [4.219, 10.489, 7.062], [4.776, 7.868, 5.44], [2.833, 8.608, 7.564], [8.166, 3.631, 5.457], [1.674, 9.295, 9.935], [8.83, 7.194, 5.19], [6.081, 1.466, 10.336], [7.019, 6.178, 2.535], [1.192, 10.889, 6.782], [3.985, 7.88, 2.387], [6.114, 2.849, 2.854], [10.195, 2.365, 0.023], [0.552, 0.743, 3.6], [2.391, 6.856, 0.225], [9.757, 5.757, 7.635], [10.103, 5.749, 2.696], [3.988, 3.968, 1.813], [2.43, 1.509, 1.419], [9.97, 1.901, 5.89], [10.831, 7.712, 1.062], [7.093, 8.716, 6.599], [9.606, 8.523, 9.184]], "Y": [[4.1, 2.391, 9.521], [9.587, 3.924, 1.578], [6.723, 3.368, 7.065], [0.497, 7.408, 9.726], [6.055, 4.663, 1.291], [10.48, 0.967, 7.776], [6.339, 0.582, 2.532], [2.367, 3.812, 6.53], [0.054, 6.326, 4.759], [2.685, 0.169, 3.4], [6.57, 6.616, 4.796], [8.859, 7.474, 2.337]]}}, "run_times": ["melt and quench on the learned potential PET-MAD-S 1.6 (with VASP's single points, to correct its pressure), 6 runs (99 atoms): 5,927 to 6,587 s each on 4 vCPUs (AMD EPYC, Intel Xeon).", "r²SCAN+rVV10 relaxation in VASP, 6 runs (99 atoms): 351 to 2,040 s each on 16 vCPUs (AMD EPYC, Intel Xeon).", "r²SCAN response to a field in VASP, 4 runs (99 atoms): 823 to 2,092 s each on 16 vCPUs (AMD EPYC, Intel Xeon).", "r²SCAN+rVV10 force constants in VASP, 4 runs (99 atoms): 491 to 962 s each on 16 vCPUs (AMD EPYC, Intel Xeon).", "r²SCAN+rVV10 elastic constants in VASP, 6 runs (99 atoms): 734 to 1,566 s each on 16 vCPUs (AMD EPYC, Intel Xeon).", "HSE06 levels in VASP, 4 runs (99 atoms): 181 to 409 s each on 16 vCPUs (AMD EPYC, Intel Xeon).", "r²SCAN optical spectrum in VASP, 4 runs (99 atoms): 600 to 1,168 s each on 16 vCPUs (AMD EPYC, Intel Xeon)."]}